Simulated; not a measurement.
{"formula": "Hf2RuZn", "space_group": "P4/mmm", "property": "orbital make-up of the electronic states", "method": {"name": "r²SCAN, with Löwdin's projections of the states", "program": "our DFT code", "known_error": "In our tests on 61 crystals, our DFT code and VASP agreed within 0.05 eV on a centre and 1 point on a share nine times in ten, but another choice of orbitals often changes a share by 10 to 60% of itself, and typically moves a centre by 0.1 eV, or by 0.3 for an early metal's d and 0.7 for a metal's p."}, "notes": ["Our DFT code projects the states on free atoms' orbitals, made orthogonal by Löwdin's method, and our own script averages over energy, so counts and shares are approximate.", "A shell's centre is the mean energy of the middle 80% of its filled states, over all its element's atoms, and its marks are the means around their 10% and 90% points. Its count includes its share of the bonds, so a formally empty shell has one too.", "In our tests against measurement (in arXiv:1505.05245 and arXiv:2007.11150), r²SCAN put the d states of Zn and Cd 1.6 to 3.2 eV too high.", "Energies are from the Fermi level, and states are counted down to −12 eV, or −17 for Hf 5d and Zn 3d. A shell may have gaps between its marks, so its centre is a mean and needn't be a level. Weight in a distant band can pull a mark far out, and the centre too.", "Densities of states are of both spins, and are converged to about 5%, except beside narrow peaks and in dips. Those at the Fermi level are averaged over about 0.1 eV, so beside a steep edge they take in its tail.", "The rest of the states lies in shells that aren't named, such as most elements' outer s, or in no orbital, as between the atoms. Most metals' empty p shells aren't projected on, so their neighbours' counts and shares take in part of that weight.", "These states are calculated without spin–orbit coupling, which would split Hf 5d."], "values": {"filled_shells": {"Hf 5d": {"electrons_per_atom": 3.2, "centre_eV": -2.47, "lower_mark_eV": -5.2, "upper_mark_eV": -0.5}, "Ru 4d": {"electrons_per_atom": 7.3, "centre_eV": -2.73, "lower_mark_eV": -4.1, "upper_mark_eV": -1.6}, "Zn 3d": {"electrons_per_atom": 9.9, "centre_eV": -7.57, "lower_mark_eV": -7.7, "upper_mark_eV": -7.4}}, "states_at_the_fermi_level_per_eV_per_atom": 0.28, "mean_states_per_eV_per_atom_in_ranges_from_the_fermi_level": {"−1.5 to 0 eV": 0.56, "−0.3 to 0 eV": 0.46, "0 to 0.3 eV": 0.23, "0 to 1.5 eV": 0.76}, "shares_at_the_fermi_level_percent": {"Hf 5d": 63, "Ru 4d": 13, "Zn 3d": 1, "the rest": 23}, "states_at_the_fermi_level_per_eV_per_atom_of_its_element": {"Hf 5d": 0.35, "Ru 4d": 0.14, "Zn 3d": 0.01}}, "structure": {"cell": {"a": 4.642, "c": 3.22}, "sites": [["Hf", "2e", 0, 0.5, 0.5], ["Ru", "1a", 0, 0, 0], ["Zn", "1c", 0.5, 0.5, 0]], "relaxed_in": "r²SCAN", "starting_structure": "a calculated one from the Alexandria database"}, "ground_state": {"method": "r²SCAN", "program": "our DFT code", "energy_above_hull_meV_per_atom": 64, "magnetic_order": "none"}, "notes_on_the_results": {"notes": ["Within 1.5 eV of the Fermi level the density of states, per eV and atom and averaged over about 0.1 eV, is highest (1.35) at +1.40 eV. Within 1.5 eV of the Fermi level it is lowest (0.23) at +0.10 eV."]}, "run_times": {"this_property": ["Our DFT code, r²SCAN single point with density of states (4 atoms, 704 k-points, 3,920-point k-mesh for the density of states): 50 s on 4 vCPUs (Intel Xeon)."]}}